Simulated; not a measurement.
{"formula": "NiF2", "space_group": "P4_2/mnm", "property": "the elastic constants, and the bulk, shear and Young's moduli", "method": {"name": "small strains, starting from the crystal as relaxed in AM05", "program": "VASP 6.6.1", "run_in": "AM05", "as_run": ["VASP strained the relaxed crystal, in AM05."], "in_general": "The cell is strained slightly along each independent direction, its atoms are relaxed, and the elastic constants are read from the stresses, in the ground state's own method and magnetic order. The moduli are Hill's means for a dense polycrystal at 0 K. They say how a perfect crystal gives at first, and nothing of when it yields or breaks. Our DFT code, VASP or ABINIT gives the forces and stresses, and our own scripts fit the constants to them. Outside our DFT code they also relax the atoms, and they correct VASP's stress for its cutoff."}, "notes": ["VASP strained the relaxed crystal, in AM05."], "values": {"bulk_modulus_in_GPa": 118, "shear_modulus_in_GPa": 43, "Young's_modulus_in_GPa": 114}, "structure": {"cell": {"a": 4.654, "c": 3.045}, "sites": [["Ni", "2a", 0, 0, 0], ["F", "4f", 0.3029, 0.3029, 0]], "relaxed_in": "AM05", "starting_structure": "a measured one from the Crystallography Open Database"}, "notes_on_the_results": {"notes": ["Elastic constants in GPa (atoms relaxed under strains of about 1%, x along a and y in the plane of a and b): C₁₁ = 142, C₁₂ = 106, C₁₃ = 92.5, C₃₃ = 207, C₄₄ = 41.0, C₆₆ = 93.1.", "A polycrystal, by Hill's mean: bulk modulus 118 GPa, shear modulus 42.5 GPa, Young's modulus 114 GPa, Poisson's ratio 0.34."]}, "run_times": {"this_calculation": ["The learned potential PET-OMat, finite-difference Hessian to precondition DFT's relaxation, 5 runs (6 atoms): 9 to 10 s each on 4 vCPUs (Intel Xeon), summing to 47 s.", "VASP, AM05 relaxation in a fixed cell for the elastic constants, 5 runs (6 atoms, 784 k-points, spin-polarised): from 58 s (2 steps) to 7.3 min (4 steps) on 16 vCPUs, summing to 19 min.", "Together these used 5.1 vCPU-hours."]}}